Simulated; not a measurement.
{"formula": "RbAuSe2S", "space_group": "C2/c", "property": "orbital make-up of the electronic states", "method": {"name": "r²SCAN+rVV10, with Löwdin's projections of the states", "program": "our DFT code", "known_error": "In our tests on 61 crystals, our DFT code and VASP agreed within 0.05 eV on a centre and 1 point on a share nine times in ten, but another choice of orbitals often changes a share by 10 to 60% of itself, and typically moves a centre by 0.1 eV, or by 0.3 for an early metal's d and 0.7 for a metal's p."}, "notes": ["Our DFT code projects the states on free atoms' orbitals, made orthogonal by Löwdin's method, and our own script averages over energy, so counts and shares are approximate.", "A shell's centre is the mean energy of the middle 80% of its filled states, over all its element's atoms, and its marks are the means around their 10% and 90% points. Its count includes its share of the bonds, so a formally empty shell has one too.", "Energies are from the valence-band top, and states are counted down to −12 eV, or −17 for Rb 4p, Se 4p and S 3p. A shell may have gaps between its marks, so its centre is a mean and needn't be a level. Weight in a distant band can pull a mark far out, and the centre too.", "The shares of the highest filled and the lowest empty state are means over any states that are degenerate with them. Those within 0.3 eV can differ, since a flatter band nearby can outweigh that state.", "The rest of the states lies in shells that aren't named, such as most elements' outer s, or in no orbital, as between the atoms. Most metals' empty p shells aren't projected on, so their neighbours' counts and shares take in part of that weight.", "These states are calculated without spin–orbit coupling, which would split Au 5d, Rb 4p and Se 4p.", "The remaining notes are on the crystal's structure and ground state.", "The gap in r²SCAN+rVV10 is typically 20 to 30% too narrow, by our tests."], "structure": {"cell": {"a": 6.408, "b": 12.514, "c": 7.55, "beta": 107.02}, "sites": [["Rb", "4e", 0, 0.1627, 0.25], ["Au", "4e", 0, 0.4345, 0.25], ["Se", "8f", 0.246, 0.4194, 0.0621], ["S", "4e", 0, 0.8104, 0.25]], "relaxed_in": "r²SCAN+rVV10", "starting_structure": "a calculated one, made by putting other elements into a structure from the Materials Project or the Crystallography Open Database and relaxing it with the learned potential PET-OMat"}, "values": {"filled_shells": {"Rb 4p": {"electrons_per_atom": 6.0, "centre_eV": -10.8, "lower_mark_eV": -11.0, "upper_mark_eV": -10.6}, "Au 5d": {"electrons_per_atom": 9.6, "centre_eV": -3.35, "lower_mark_eV": -5.0, "upper_mark_eV": -2.0}, "Se 4p": {"electrons_per_atom": 4.4, "centre_eV": -2.69, "lower_mark_eV": -6.1, "upper_mark_eV": -0.5}, "S 3p": {"electrons_per_atom": 4.3, "centre_eV": -3.16, "lower_mark_eV": -7.4, "upper_mark_eV": -0.5}}, "shares_within_0.3_eV_of_the_valence_band_top_percent": {"Se 4p": 52, "S 3p": 29, "Au 5d": 8, "the rest": 11}, "shares_within_0.3_eV_of_the_conduction_band_bottom_percent": {"Se 4p": 42, "S 3p": 32, "Au 5d": 4, "the rest": 22}, "shares_of_the_highest_filled_state_percent": {"Se 4p": 56, "S 3p": 21, "Au 5d": 11, "the rest": 11}, "shares_of_the_lowest_empty_state_percent": {"Se 4p": 39, "S 3p": 22, "Au 5d": 9, "the rest": 29}}, "ground_state": {"method": "r²SCAN+rVV10", "program": "our DFT code", "energy_above_hull_meV_per_atom": 62, "magnetic_order": "none"}, "notes_on_the_results": {"notes": ["The highest energy at which Rb 4p holds most of the states is −10.55 eV, with no empty range between that and the next filled states."]}, "run_times": {"this_property": ["Our DFT code, r²SCAN+rVV10 single point with density of states (10 atoms, 100 k-points, 800-point k-mesh for the density of states): 35 s on 16 vCPUs (Intel Xeon)."]}}